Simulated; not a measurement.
{"property": "how strain changes a hop's barrier", "host": "bixbyite Sc2O3", "formula": "Sc2O3", "defect": "Sn on a site of Sc paired with a vacancy of Sc", "symbol": "Sn_Sc–v_Sc", "method": "Plane-wave PAW DFT, in a supercell of 160 sites with one k-point away from Γ, Gaussian smearing of 0.01 eV and no symmetry, at 0 K and without vibrations, dispersion or spin–orbit coupling. The starts are the lowest form and the highest saddle of the lowest path for long-range travel that a search with elastic bands had found in r²SCAN, without strain and with an older build. That path keeps the vacancy within 4.8 Å of the guest. r²SCAN relaxed the atoms to 0.005 eV/Å without strain, and to 0.01 at each strain of the series. The saddle, to twice those forces, came from a minimum-mode search that tested its curvature and order once but not its ends, and was mostly followed by relaxations across that mode and our own Newton steps along it. HSE06 and PBEsol each moved the atoms again, without strain. Each method has its own lattice and elastic constants, and its cutoff's middle is 570 eV in r²SCAN, 510 eV in HSE06 and 510 eV in PBEsol. Each relaxed cell was searched for lower electronic states. A strained one starts from the unstrained structure and magnetic order, so another form may come lower under strain. Dipoles come from the stress less the perfect supercell's, averaged over the defect's own symmetry. Charged formation energies have Kumagai and Oba's correction, with r²SCAN's static permittivity and its slope in the strain. Their dipoles take the band edge's own slope, in place of the program's estimated offset. A barrier is a plain difference of energies.", "known_error": "This kind missed its check against measurements. The main methods missed five measured migration volumes, all small, by 93% of their mean size on average. Only one was in a host with a gap, germanium, where r²SCAN has the right sign but over twice the size. No saddle's anisotropy was checked. A migration volume can depend on the supercell's size, mostly in oxides and Ge. In r²SCAN a larger supercell changed 13 of 77 migration volumes by over 10% and 0.5 Å³, with a median of 19% among those. Ten of them were among the 32 in oxides, and two among the five in Ge.", "definitions": "Strain and stress are positive in tension. The conventional cell's a lies along x and its b in the plane of x and y, and tensors are listed as xx, yy, zz, yz, xz and xy. The elastic dipole is minus the formation energy's slope in the strain, with the atoms' chemical potentials fixed. The relaxation volume is that energy's slope in the pressure, where 1 Å³ is 6.24 meV/GPa. It's the crystal's change of volume at a fixed number of sites. An atom's listed neighbours are only its nearest, and may leave out bonds that are over about a tenth longer. So these volumes and the series leave out the new site that a vacancy's atom may take elsewhere, which its formation volume and enthalpy would include. A charged defect's values depend on where its electrons go, and have the Fermi level tied to the valence band's top unless they name the conduction band. Where a strain splits either edge, dipoles and slopes take its mean. The barrier is the saddle's energy over the lowest form's, which needn't lie beside it, and leaves out the defect's formation. The migration dipole is the saddle's less the mean over the lowest form's orientations, and a positive migration volume means that pressure raises the barrier. Under biaxial strain the crystal is a film on the named plane with a free face, and under uniaxial stress a bar along the named direction with free sides, both by linear elasticity. Slopes are for the printed orientation under each equivalent plane or direction. The series takes at each sign the one that lowers the energy most, as if the defect could turn, and does so for the form and the saddle separately, so it gives the easiest copy of this hop, which needn't be enough for long-range travel. The barrier's slopes hold only while a strain splits the lowest form's orientations by less than kT.", "notes": ["Another saddle on the path lay within 0.15 eV of this one, and could become the highest under strain.", "Another form lay within 0.15 eV of the lowest, and could fall below it under strain.", "This charge needn't be the stable one at a given Fermi level."], "host_crystal": {"space_group": "Ia-3", "a_b_c_Å": {"r²SCAN": [9.834, 9.834, 9.834], "HSE06": [9.825, 9.825, 9.825], "PBEsol": [9.788, 9.788, 9.788]}, "volume_per_atom_Å3": {"r²SCAN": 11.89, "HSE06": 11.85, "PBEsol": 11.72}, "bulk_modulus_GPa": {"r²SCAN": 182, "HSE06": 182, "PBEsol": 179}, "elastic_constants_in_r²SCAN_GPa": {"C11": 288, "C12": 129, "C44": 93}, "band_gap_eV": {"r²SCAN": 4.44, "HSE06": 5.71, "PBEsol": 3.86}, "gap_under_pressure_meV_per_GPa": {"r²SCAN": 8.3, "HSE06": 8.1, "PBEsol": 6.1}}, "lowest_form": {"charge": -2, "net_spin_μB": 0, "structure_in_r²SCAN": {"point_group_within_0.1_Å": "1", "in_words": "One Sn has 6 O at 1.99 to 2.19 Å, and lies on a site of Sc, which in the perfect crystal has 6 neighbours at a mean 2.12 Å. A site of Sc, which in the perfect crystal has 6 neighbours at a mean 2.12 Å, is empty, with 6 O at 2.34 to 2.43 Å from its middle. The host's other largest moves are O by 0.32 Å.", "nearest_atoms_Å": ["Sn 1.22 0.01 -1.04", "O -0.07 -1.42 -0.57", "O 0.19 1.49 -0.06", "O 2.31 -0.91 -2.54", "O 0.19 0.88 -2.62", "O 2.81 1.25 -0.39", "O 2.45 -1.37 0.12", "O 0.35 -1.14 2.44", "O -2.62 -1.59 2.17", "O -2.79 1.11 -0.36", "O -2.34 1.39 2.62"]}, "Bader_charges_and_volumes_in_r²SCAN": "Sn +2.55 e and 10.5 Å³; the perfect host's O -1.40 e and 14.1 Å³; the perfect host's Sc +2.10 e and 8.6 Å³", "elastic_dipole_eV": {"r²SCAN": [9.2, 9.3, 8.2, 2.4, 2.5, 3.3], "HSE06": [9.8, 9.8, 8.8, 2.4, 2.4, 3.3], "PBEsol": [9.7, 9.9, 8.7, 2.2, 2.4, 3.0]}, "relaxation_volume_Å3": {"r²SCAN": 7.8, "HSE06": 8.3, "PBEsol": 8.4}, "relaxation_volume_with_the_Fermi_level_at_the_conduction_band_Å3": {"r²SCAN": 5.2, "HSE06": 5.7, "PBEsol": 6.5}}, "saddle": {"charge": -2, "net_spin_μB": 0, "structure_in_r²SCAN": {"point_group_within_0.1_Å": "1", "in_words": "One Sn lies between the sites, with 3 O at 1.89 to 2.00 Å and 1 O at 2.18 Å. A site of Sc, which in the perfect crystal has 6 neighbours at a mean 2.12 Å, is empty, with 1 O at 2.05 Å and 5 O at 2.23 to 2.47 Å from its middle. A site of Sc, which in the perfect crystal has 6 neighbours at a mean 2.12 Å, is empty, with 2 O at 1.98 to 2.07 Å and 4 O at 2.27 to 2.35 Å from its middle. The host's other largest moves are O by 0.40 Å, O by 0.36 Å, O by 0.33 Å and O by 0.33 Å.", "nearest_atoms_Å": ["Sn -0.31 0.39 0.13", "O 1.41 -0.39 0.09", "O -1.28 2.02 -0.40", "O -0.86 -0.30 1.93", "O -1.06 -0.05 -1.87", "O 1.46 2.28 -0.04", "O -1.38 2.45 2.40", "O -1.38 -2.67 0.09", "O 1.55 2.04 2.87", "O -0.95 -3.01 -2.83", "O 1.77 -0.45 -2.70", "O 1.60 -3.23 -0.14"]}, "Bader_charges_and_volumes_in_r²SCAN": "Sn +2.40 e and 12.6 Å³", "elastic_dipole_eV": {"r²SCAN": [18.1, 14.4, 1.7, -0.1, -4.4, -6.8], "HSE06": [19.3, 15.9, 2.3, 0.2, -4.4, -6.5], "PBEsol": [17.6, 13.8, 2.4, -0.4, -4.2, -6.7]}, "relaxation_volume_Å3": {"r²SCAN": 10.0, "HSE06": 11.0, "PBEsol": 10.1}, "relaxation_volume_with_the_Fermi_level_at_the_conduction_band_Å3": {"r²SCAN": 7.4, "HSE06": 8.4, "PBEsol": 8.1}}, "hop": {"largest_moves_between_its_ends": "Sn by (0.8, 1.5, 1.2) Å", "barrier_eV": {"r²SCAN": 2.84, "HSE06": 2.89, "PBEsol": 2.66}, "migration_dipole_eV": {"r²SCAN": [9.2, 5.5, -7.2, -0.1, -4.4, -6.8], "HSE06": [9.9, 6.5, -7.1, 0.2, -4.4, -6.5], "PBEsol": [8.2, 4.4, -7.0, -0.4, -4.2, -6.7]}, "migration_volume_Å3": {"r²SCAN": 2.2, "HSE06": 2.7, "PBEsol": 1.7}, "slopes_of_the_barrier": {"meV_per_%_of_biaxial_strain": {"(0 0 1)": {"r²SCAN": -212, "HSE06": -226, "PBEsol": -190}, "(0 1 0)": {"r²SCAN": 30, "HSE06": 29, "PBEsol": 29}, "(1 0 0)": {"r²SCAN": 99, "HSE06": 93, "PBEsol": 101}}, "meV_per_%_of_strain_under_uniaxial_stress": {"[1 1 0]": {"r²SCAN": 3, "HSE06": -6, "PBEsol": 11}, "[1 -1 0]": {"r²SCAN": -165, "HSE06": -166, "PBEsol": -155}, "[1 0 -1]": {"r²SCAN": -43, "HSE06": -43, "PBEsol": -41}, "[1 0 1]": {"r²SCAN": 65, "HSE06": 65, "PBEsol": 63}, "[0 1 -1]": {"r²SCAN": 37, "HSE06": 38, "PBEsol": 34}, "[0 1 1]": {"r²SCAN": 39, "HSE06": 32, "PBEsol": 43}}}, "classical_rates_with_an_assumed_prefactor_of_1e13_per_s": {"at_400_°C": {"log10_of_hops_per_s": {"r²SCAN": -8.3, "HSE06": -8.7, "PBEsol": -6.9}, "factor_at_1_GPa_of_pressure": {"r²SCAN": 0.79, "HSE06": 0.75, "PBEsol": 0.84}, "range_of_the_methods_in_decades": 1.8}}}, "agreement_of_the_methods": "Each of the defect's volumes and slopes has 3 methods. Of the 14 that aren't close to zero, they differ on the sign of 1 (the uniaxial slope for the barrier on [1 1 0]), and their range is a median 10% of the largest size.", "series_in_r²SCAN": {"hydrostatic_pressure": {"volume_change_%": [-1.5, 0.0, 1.5], "pressure_GPa": [2.83, 0.0, -2.64], "lowest_form": {"mean_distance_from_Sn_to_its_6_nearest_O_Å": [2.073, 2.081, 2.09], "mean_distance_from_an_empty_site_of_Sc_to_its_neighbours_Å": [2.358, 2.386, 2.414]}, "saddle": {"mean_distance_from_Sn_to_its_3_nearest_O_Å": [1.95, 1.954, 1.959], "mean_distance_from_an_empty_site_of_Sc_to_its_neighbours_Å": [2.241, 2.263, 2.284]}, "barrier_eV": [2.872, 2.839, 2.797]}, "biaxial_strain_on_(0 0 1)_unless_another_is_named": {"strain_%": [-2.0, -1.0, 0.0, 1.0, 2.0], "stress_GPa": [-6.42, -3.11, 0.0, 2.92, 5.64], "volume_change_per_unit_strain": 1.1, "lowest_form": {"plane": ["(0 1 0)", "(0 1 0)", null, "(0 0 1)", "(0 0 1)"], "mean_distance_from_Sn_to_its_6_nearest_O_Å": [2.073, 2.077, 2.081, 2.087, 2.094], "mean_distance_from_an_empty_site_of_Sc_to_its_neighbours_Å": [2.345, 2.365, 2.386, 2.407, 2.428]}, "saddle": {"plane": ["(1 0 0)", "(1 0 0)", null, "(0 0 1)", "(0 0 1)"], "mean_distance_from_Sn_to_its_3_nearest_O_Å": [1.951, 1.953, 1.954, 1.959, 1.963], "mean_distance_from_an_empty_site_of_Sc_to_its_neighbours_Å": [2.229, 2.246, 2.263, 2.282, 2.301]}, "barrier_eV": [2.631, 2.741, 2.839, 2.63, 2.404]}, "uniaxial_stress_along_[1 1 0]_unless_another_is_named": {"strain_%": [-1.0, 0.0, 1.0], "stress_GPa": [-2.34, 0.0, 2.25], "volume_change_per_unit_strain": 0.42, "lowest_form": {"direction": ["[1 -1 0]", null, "[1 1 0]"], "mean_distance_from_Sn_to_its_6_nearest_O_Å": [2.079, 2.081, 2.083], "mean_distance_from_an_empty_site_of_Sc_to_its_neighbours_Å": [2.38, 2.386, 2.395]}, "saddle": {"direction": ["[1 0 1]", null, "[1 -1 0]"], "mean_distance_from_Sn_to_its_3_nearest_O_Å": [1.953, 1.954, 1.959], "mean_distance_from_an_empty_site_of_Sc_to_its_neighbours_Å": [2.26, 2.263, 2.268]}, "barrier_eV": [2.809, 2.839, 2.723]}}, "run_times": ["r²SCAN relaxation and search for lower states of the perfect supercell, in the DFT code (160 atoms): 311 s on 8 vCPUs (AMD EPYC).", "r²SCAN relaxation and search for lower states, in the DFT code (159 atoms): 924 s on 8 vCPUs (Intel Xeon).", "r²SCAN relaxations and searches for lower states under strain of the perfect supercell, in the DFT code, 7 runs (160 atoms): 551 to 1,122 s each on 8 vCPUs (AMD EPYC).", "r²SCAN relaxations and searches for lower states under strain, in the DFT code (159 atoms): 2,972 s on 8 vCPUs (AMD EPYC 9755).", "r²SCAN saddle search and search for lower states, in the DFT code (159 atoms): 1,383 s on 8 vCPUs (AMD EPYC 9755).", "r²SCAN saddle searches and searches for lower states under strain, in the DFT code (159 atoms): 2,565 s on 8 vCPUs (AMD EPYC 9755).", "HSE06 relaxation and search for lower states of the perfect supercell, in the DFT code (160 atoms): 33 s on one H200.", "HSE06 relaxation and search for lower states, in the DFT code (159 atoms): 38 s on one H100.", "HSE06 saddle search and search for lower states, in the DFT code (159 atoms): 45 s on one H100.", "PBEsol relaxation and search for lower states of the perfect supercell, in the DFT code (160 atoms): 114 s on 8 vCPUs (AMD EPYC).", "PBEsol relaxation and search for lower states, in the DFT code (159 atoms): 144 s on 8 vCPUs (AMD EPYC 9755).", "PBEsol saddle search and search for lower states, in the DFT code (159 atoms): 192 s on 8 vCPUs (AMD EPYC 9755)."]}